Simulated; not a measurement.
{"title": "On Ir(111) with an adatom, one Ir atom takes 2 hfac", "sort": "ligands on a metal's adatom", "process": "A model of a step in thermal atomic layer etching. Materials and reagents are varied systematically, so this pair needn't be a known or workable etch.", "surface": "Ir(111) with an adatom. The reacting atom is the added Ir. It starts with 3 Ir as neighbours.", "notation": "Each energy is that of its equation's right side less the left, so it's negative where energy is released. What isn't in square brackets is a gas. hfac is hexafluoroacetylacetonate.", "series": [{"series": "On metals with an adatom, a metal atom takes 2 hfac", "what_changes": "the surface", "here": "Ir(111) with an adatom"}, {"series": "On a face-centred cubic metal's (111) face with an adatom, a metal atom takes 2 hfac", "what_changes": "the metal", "here": "Ir"}, {"series": "On Ir(111) with an adatom, one Ir atom takes 2 of an anionic ligand", "what_changes": "the ligand", "here": "hfac"}, {"series": "On Ir(111) with an adatom, one Ir atom takes one hfac after another", "what_changes": "their number", "here": 2}], "method": {"slab": "The slab was cut from the crystal at r²SCAN+rVV10's lattice, with 3 atomic layers, of which the lowest is held at the bulk's places. One further atom sits where the crystal would go on. For this record DFT relaxed all but the 25 held atoms of the slab's 76 (Ir₇₆), in a periodic cell of 13.55 by 13.55 Å at 60° (1.59 nm²) that is 25 Å high.", "dft": "Plane-wave PAW DFT in our DFT code, with a cutoff of 570 eV (around which the plane waves fade out), a 3×3 mesh of k-points centred on Γ, Gaussian smearing of 0.1 eV and a dipole correction. Each gas is one molecule in a box, at the same cutoff. Structures were converged on r²SCAN+rVV10's own forces, to 0.03 eV/Å unless a doubt says otherwise, by our optimiser, in which a learned potential only chooses the next point. Each energy is then a single point with a search for lower electronic states, magnetic ones included. The values in rev-vdW-DF2 and RPBE are such single points on r²SCAN+rVV10's structures, and not those methods' own minima or saddles. RPBE has no dispersion term, so can put a state that dispersion binds, as it does a large adsorbed molecule, far too high.", "search": "Each changed surface was searched with the potential PET-MAD-S 1.6, learned from r²SCAN without spin, with D3(BJ) added, in 144 to 240 relaxations from random starts, short hot dynamics and ligands placed anew. The lowest forms were then annealed and ranked again by a second learned potential, for further starts. Only forms in which every ligand is whole and bonded to the reacting atom, and no other metal atom has moved by over 1.6 Å, were counted. Each ligand also had to be no more than 0.3 Å further from the adatom than from the terrace. Molecules' shapes and spins were searched with the learned potential OrbMol-v2. DFT relaxed the lowest one or few of each, and its own lowest is given. A lower form may exist.", "crystal": "The bulk crystal is Ir in the space group Fm-3m, relaxed in r²SCAN+rVV10, with a 21×21×21 mesh of k-points."}, "known_errors": ["This sort of step hasn't been checked against measurements on surfaces.", "A search with twice the effort and another seed led DFT to a form of one of the changed surfaces over 0.1 eV lower in 11 of 46 repeated cases (by up to 1.33 eV). Those repeats were made without any deeper search. On halides, slabs with 1.5 to 2.1 times the atoms changed 12 cases' energies by 0.076 eV on average (2.1% of their mean size), and by at most 0.22. VASP, on the same structures and where it found the same total moments, changed 26 cases' energies by 0.035 eV on average (1.3% of their mean size), and by at most 0.18. A finer k-mesh changed 24 cases' energies by 0.007 eV on average (0.2% of their mean size), and by at most 0.08.", "Molecules and crystals passed our check of the changes between like cases, against measured or tabulated enthalpies, which include the vibrations that these energies lack. r²SCAN+rVV10's mean errors, with their shares of the enthalpies' mean size, were 0.17 eV (5%) for 19 sublimations of halides, 0.10 eV (9%) for 13 gaseous dimers and adducts, 0.31 eV (33%) for 9 gas reactions that each exchange two to four F for Cl (half of it from InF₃ alone) and 0.33 eV (35%) for 4 reactions that form gaseous acetylacetonates. In the first two groups its values mostly lie above the enthalpies. On r²SCAN+rVV10's structures the four shares were 4, 8, 50 and 52% in HSE06-D3(BJ); 11, 10, 39 and 46% in rev-vdW-DF2; 43, 42, 41 and 53% in RPBE; 4, 5, 35 and 24% in ωB97M-V.", "Energies are electronic ones, extrapolated to no smearing, with no zero-point, thermal or entropy terms and no spin–orbit coupling. They hold for this slab and coverage, and the slab's size wasn't varied for this case.", "These are differences between minima. No barrier was calculated, nor any decomposition of the ligands, and each gas is the one written molecule, though some would condense or form larger ones."], "values": [{"quantity": "energy to take up the last ligand from its acid", "definition": "[the surface with 1 hfac on its Ir atom] + Hhfac → [the surface with 2 hfac on its Ir atom] + 0.5 H₂", "eV": {"r²SCAN+rVV10": -2.28, "rev-vdW-DF2": -1.48, "RPBE": 1.85}, "agreement": "The 2 methods with dispersion agree on the sign, and span 0.80 eV, or 35% of r²SCAN+rVV10's value. RPBE, without dispersion, has the opposite sign to r²SCAN+rVV10."}, {"quantity": "energy for the atom to leave with its ligands", "definition": "[the surface with 2 hfac on its Ir atom] → [the surface without its Ir atom] + Ir(hfac)₂", "eV": {"r²SCAN+rVV10": 4.68, "rev-vdW-DF2": 3.74, "RPBE": -0.16}, "agreement": "The 2 methods with dispersion agree on the sign, and span 0.94 eV, or 20% of r²SCAN+rVV10's value. RPBE, without dispersion, has the opposite sign to r²SCAN+rVV10."}, {"quantity": "energy of the whole removal from this site", "definition": "[the starting surface] + 2 Hhfac → [the surface without its Ir atom] + Ir(hfac)₂ + H₂", "eV": {"r²SCAN+rVV10": 0.37, "rev-vdW-DF2": 0.54, "RPBE": 0.64}, "agreement": "The 2 methods with dispersion agree on the sign, and span 0.17 eV, or 46% of r²SCAN+rVV10's value. RPBE, without dispersion, has the same sign as r²SCAN+rVV10."}, {"quantity": "energy of the whole removal from the bulk crystal", "definition": "[one Ir atom's share of the bulk crystal] + 2 Hhfac → Ir(hfac)₂ + H₂", "eV": {"r²SCAN+rVV10": 2.51, "rev-vdW-DF2": 2.52, "RPBE": 2.43}, "agreement": "The 2 methods with dispersion agree on the sign, and span 0.01 eV, or 0% of r²SCAN+rVV10's value. RPBE, without dispersion, has the same sign as r²SCAN+rVV10."}], "notes": ["In rev-vdW-DF2 the atoms' moments differ much from r²SCAN+rVV10's in the starting surface.", "In RPBE the atoms' moments differ much from r²SCAN+rVV10's in the starting surface."], "states": {"about": "All of these are r²SCAN+rVV10's, unless a key names another method. An atom's number is its place in the cell, and a bonded neighbour is any atom within about 1.3 times the sum of the covalent radii. Atoms' moments are Hirshfeld's. Where a molecule has no bound empty level, its LUMO is a state of its box. A d band's centre is taken from 10 eV below the Fermi level to 5 eV above. The dipole is the whole cell's, and is positive where its positive end is on top. Numbers differ from state to state. Positions are those of the reacting atom, its ligands and their bonded neighbours, or of the atoms around a vacancy, with the vacuum along +z.", "each": [{"state": "the starting surface", "formula": "Ir₇₆", "bonded_neighbours_Å": {"Ir76": "Ir64 2.47, Ir63 2.47, Ir68 2.47"}, "bonds_that_tie_it_to_the_surface_Å": {"Ir76": [2.47, 2.47, 2.47]}, "bader_charges_e": {"Ir76": -0.07}, "moments_muB": {"cell": 1.5, "Ir76": 0.87}, "work_function_eV": 5.13, "d_band_centres_from_the_fermi_level_eV": {"Ir76": -1.83}, "dipole_e_Å": 0.3, "positions_Å": "Ir63 8.08 4.66 10.39; Ir64 10.90 4.66 10.39; Ir68 9.49 7.10 10.39; Ir76 9.49 5.48 12.26"}, {"state": "the surface with 1 hfac on its Ir atom", "formula": "Ir₇₆C₅HO₂F₆", "other_starts_relaxed_by_dft_lie_higher_by_eV": [0.0, 0.0, 0.06], "bonded_neighbours_Å": {"Ir76": "O89 2.03, O77 2.05, Ir68 2.46, Ir69 2.47, Ir64 2.53"}, "bonds_that_tie_it_to_the_surface_Å": {"Ir76": [2.46, 2.47, 2.53]}, "ligands'_bonds_to_metal_atoms_Å": ["hfac: O77–Ir76 2.05, O89–Ir76 2.03"], "rise_from_its_starting_place_Å": -0.05, "bader_charges_e": {"Ir76": 0.51, "O77": -1.12, "O89": -1.11, "sum over the ligands": -0.6}, "work_function_eV": 5.22, "d_band_centres_from_the_fermi_level_eV": {"Ir76": -2.18}, "dipole_e_Å": 0.22}, {"state": "the surface with 2 hfac on its Ir atom", "formula": "Ir₇₆C₁₀H₂O₄F₁₂", "other_starts_relaxed_by_dft_lie_higher_by_eV": [0.16, 0.27, 0.36], "bonded_neighbours_Å": {"Ir76": "O91 1.96, O77 1.96, O103 2.12, O89 2.12, Ir64 2.58"}, "bonds_that_tie_it_to_the_surface_Å": {"Ir76": [2.58]}, "ligands'_bonds_to_metal_atoms_Å": ["hfac: O77–Ir76 1.96, C83–Ir65 2.20, C84–Ir70 2.19, O89–Ir69 2.05, O89–Ir76 2.12", "hfac: O91–Ir76 1.96, C97–Ir63 2.20, C98–Ir67 2.19, O103–Ir68 2.05, O103–Ir76 2.12"], "rise_from_its_starting_place_Å": 0.55, "bader_charges_e": {"Ir76": 1.08, "O77": -1.1, "O89": -1.0, "O91": -1.1, "O103": -1.0, "sum over the ligands": -2.21}, "work_function_eV": 5.56, "d_band_centres_from_the_fermi_level_eV": {"Ir76": -1.59}, "dipole_e_Å": -0.07, "positions_Å": "Ir63 8.08 4.62 10.39; Ir64 10.84 4.70 10.39; Ir65 13.61 4.62 10.39; Ir67 6.86 7.06 10.47; Ir68 9.49 7.09 10.28; Ir69 12.19 7.09 10.28; Ir70 14.83 7.06 10.47; Ir76 10.84 5.61 12.81; O77 12.12 4.29 13.49; C78 13.34 4.22 13.20; C79 14.00 2.98 13.82; F80 13.24 1.90 13.67; F81 15.21 2.73 13.29; F82 14.17 3.20 15.13; C83 14.13 5.15 12.46; C84 13.85 6.62 12.38; C85 14.38 7.41 13.56; F86 15.70 7.22 13.72; F87 13.78 7.01 14.70; F88 14.16 8.73 13.44; O89 12.44 6.92 12.31; H90 15.19 4.97 12.62; O91 9.57 4.29 13.49; C92 8.35 4.22 13.20; C93 7.69 2.98 13.82; F94 7.54 3.19 15.13; F95 8.44 1.89 13.66; F96 6.48 2.73 13.30; C97 7.56 5.15 12.46; C98 7.84 6.62 12.38; C99 7.30 7.41 13.56; F100 7.91 7.00 14.70; F101 5.98 7.22 13.72; F102 7.52 8.72 13.44; O103 9.25 6.92 12.31; H104 6.49 4.96 12.62"}, {"state": "Hhfac", "formula": "C₅H₂O₂F₆", "bonded_neighbours_Å": {"H1": "O14 1.01"}, "bader_charges_e": {"H1": 0.65, "O14": -1.16}}, {"state": "H₂", "formula": "H₂", "bonded_neighbours_Å": {"H1": "H2 0.74"}, "bader_charges_e": {"H1": 0.0, "H2": 0.0}}, {"state": "the surface without its Ir atom", "formula": "Ir₇₅", "work_function_eV": 5.44, "dipole_e_Å": 0.0}, {"state": "Ir(hfac)₂", "formula": "IrC₁₀H₂O₄F₁₂", "bonded_neighbours_Å": {"Ir1": "O28 1.96, O14 1.96, O2 1.96, O16 1.96"}, "bader_charges_e": {"Ir1": 1.21, "O2": -1.1, "O14": -1.09, "O16": -1.09, "O28": -1.09}, "moments_muB": {"molecule": 1.0, "Ir1": 0.8}, "homo_lumo_gap_eV": {"r²SCAN+rVV10": 1.11}, "positions_Å": "Ir1 9.99 11.50 7.98; O2 11.56 10.44 8.47; C3 11.54 9.17 8.59; C4 12.90 8.61 8.98; F5 12.88 7.28 9.12; F6 13.81 8.91 8.05; F7 13.31 9.14 10.14; C8 10.46 8.31 8.40; C9 9.19 8.75 8.04; C10 8.06 7.74 7.85; F11 7.04 8.03 8.66; F12 8.46 6.49 8.11; F13 7.62 7.78 6.59; O14 8.81 9.95 7.83; H15 10.62 7.25 8.54; O16 8.42 12.56 7.48; C17 8.44 13.83 7.36; C18 7.07 14.39 6.97; F19 6.65 13.84 5.83; F20 6.17 14.12 7.92; F21 7.11 15.72 6.81; C22 9.51 14.69 7.55; C23 10.78 14.25 7.91; C24 11.91 15.26 8.11; F25 12.37 15.21 9.36; F26 11.51 16.52 7.86; F27 12.93 14.98 7.29; O28 11.17 13.06 8.13; H29 9.36 15.75 7.41"}]}, "run_times": ["r²SCAN+rVV10 relaxation in our DFT code, with the learned potential PET-MAD choosing the steps, 9 runs (76 to 104 atoms): 572 to 1,731 s each on 32 vCPUs (AMD EPYC, Intel Xeon).", "r²SCAN+rVV10 single point in our DFT code, with a search for lower electronic states, 9 runs (76 to 104 atoms): 816 to 1,682 s each on 32 vCPUs (AMD EPYC, Intel Xeon).", "rev-vdW-DF2 single point in our DFT code, with a search for lower electronic states, 2 runs (76 to 104 atoms): 478 to 637 s each on 32 vCPUs (AMD EPYC, Intel Xeon).", "RPBE single point in our DFT code, with a search for lower electronic states, 2 runs (76 to 104 atoms): 417 to 606 s each on 32 vCPUs (AMD EPYC, Intel Xeon).", "search for low forms with the learned potential PET-MAD and D3(BJ), 3 runs (75 to 104 atoms): 1,836 to 3,513 s each on 16 vCPUs (AMD EPYC).", "anneals by molecular dynamics, and relaxations with a learned potential, and not DFT, 3 runs (75 to 104 atoms): 46 to 102 s each on one shared H100.", "rev-vdW-DF2 single point in our DFT code, with a search for lower electronic states, 2 runs (75 to 90 atoms): 923 to 1,136 s each on 16 vCPUs (AMD EPYC).", "RPBE single point in our DFT code, with a search for lower electronic states, 2 runs (75 to 90 atoms): 680 to 840 s each on 16 vCPUs (AMD EPYC).", "search for a molecule's low forms with the learned potential OrbMol-v2, 3 runs (2 to 29 atoms): 16 to 240 s each on 8 vCPUs (AMD EPYC, Intel Xeon).", "r²SCAN+rVV10 relaxation of a molecule in our DFT code, with the learned potential OrbMol-v2 choosing the steps, 3 runs (2 to 29 atoms): 10 to 437 s each on 16 vCPUs (AMD EPYC).", "r²SCAN+rVV10 single point of a molecule in our DFT code, with a search for lower electronic states, 2 runs (15 to 29 atoms): 29 to 175 s each on 16 vCPUs (AMD EPYC).", "rev-vdW-DF2 single point of a molecule in our DFT code, with a search for lower electronic states, 2 runs (15 to 29 atoms): 20 to 89 s each on 16 vCPUs (AMD EPYC).", "RPBE single point of a molecule in our DFT code, with a search for lower electronic states, 2 runs (15 to 29 atoms): 13 to 67 s each on 16 vCPUs (AMD EPYC).", "r²SCAN+rVV10 single point of a molecule in our DFT code, with a search for lower electronic states (2 atoms): 37 s on 8 vCPUs (AMD EPYC).", "rev-vdW-DF2 single point of a molecule in our DFT code, with a search for lower electronic states (2 atoms): 16 s on 8 vCPUs (AMD EPYC).", "RPBE single point of a molecule in our DFT code, with a search for lower electronic states (2 atoms): 8 s on 8 vCPUs (AMD EPYC).", "r²SCAN+rVV10 relaxation in our DFT code, with the learned potential PET-MAD choosing the steps (75 atoms): 229 s on 16 vCPUs (AMD EPYC).", "r²SCAN+rVV10 single point in our DFT code, with a search for lower electronic states (75 atoms): 2,100 s on 16 vCPUs (AMD EPYC).", "r²SCAN+rVV10 single point of the bulk crystal in our DFT code, with a search for lower electronic states (1 atoms): 9 s on 16 vCPUs (AMD EPYC).", "rev-vdW-DF2 single point of the bulk crystal in our DFT code, with a search for lower electronic states (1 atoms): 8 s on 16 vCPUs (AMD EPYC).", "RPBE single point of the bulk crystal in our DFT code, with a search for lower electronic states (1 atoms): 6 s on 16 vCPUs (AMD EPYC)."]}